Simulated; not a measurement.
{"formula": "AgF", "space_group": "Fm-3m", "property": "the optical frequencies, with the atoms that move in each", "method": {"name": "lattice dynamics at Γ, starting from the crystal as relaxed in r²SCAN", "program": "our DFT code", "run_in": "r²SCAN", "as_run": ["Our DFT code calculated the vibrations at Γ by perturbation theory in r²SCAN, for the relaxed crystal."], "in_general": "The harmonic frequencies at the zone centre of the primitive cell are calculated in the ground state's own method and magnetic order, for a metal or an insulator. They leave out the longitudinal shift, anharmonicity and the rest of the zone, so they can't show that a crystal is stable. Against 15 or more crystals' measurements, r²SCAN's and HSE06's highest frequency was typically 2 or 3% off, more if soft. Our DFT code gives the force constants, or VASP the forces on displaced atoms, from which our own scripts take them. The scripts impose the crystal's symmetry and the acoustic sum rule, and find the modes."}, "notes": ["Our DFT code calculated the vibrations at Γ by perturbation theory in r²SCAN, for the relaxed crystal."], "structure": {"cell": {"a": 4.921}, "sites": [["Ag", "4a", 0, 0, 0], ["F", "4b", 0.5, 0.5, 0.5]], "relaxed_in": "r²SCAN", "starting_structure": "a measured one from the Crystallography Open Database"}, "values": {"lowest_optical_vibration_at_Γ_in_cm⁻¹": 192, "highest_vibration_at_Γ_without_the_longitudinal_shift_in_cm⁻¹": 192}, "notes_on_the_results": {"notes": ["Optical vibrations at Γ in cm⁻¹: 192 (×3). Its kinetic energy is 85% F and 15% Ag.", "Each element's frequency in cm⁻¹, if one of its atoms moved in every primitive cell, all in step, with the other atoms held, as a root mean square over sites and directions: Ag 74 and F 177. That leaves out the forces between an atom and its own copies, the nearest 3.5 Å away, so an atom that moved alone could be far faster. The root mean square of all the frequencies at Γ, with the three acoustic ones as zero, is 136 cm⁻¹."]}, "run_times": {"this_calculation": ["Our DFT code, r²SCAN DFPT Γ-point phonons with their ground state (2 atoms, 19×19×19 k-mesh): 22 s on 16 vCPUs (Intel Xeon)."]}}